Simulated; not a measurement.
{"material": "amorphous SiO₂/largely crystalline HfO₂ with an oxide layer of 75% Sc and 25% Mo", "family": "dipole layers between amorphous silica and largely crystalline hafnia", "design": {"dopant": "Sc", "codopant": "Mo", "share": 25}, "added_cations_1e14_per_cm2": {"Mo": 1.81, "Sc": 5.44}, "method": "Learned potentials made this structure. NEP89 quenched the two films, and PET-MAD relaxed them, and then, with every mass set to 25 u, melted the middle of the stack at 5000 K, held it at 3200 K for 4.5 ps, cooled it to 1400 K in 9 ps and then to 100 K, and relaxed it. r²SCAN at 500 eV (PAW, Γ point, dipole correction) then relaxed it for up to 12 steps, towards 0.12 eV/Å. Atoms tagged 0 stayed where the potentials put them, and those tagged 2 moved as one body. The undoped stacks' and crystalline oxides' values were calculated beforehand in the DFT code, with the same PAW files. A threshold shift is the vacuum step of a blank, which is the same stack with a layer of HfO₂, less this stack's.", "check_against_measurements": "This method missed its check: for six elements, differences between mean shifts were 0.32 V off, where 0.25 was allowed and predicting no change gives 0.44. That supports a large change's direction, and not its size. The other quantities are unchecked. No measured shift was compared for Mo. Measured with Sc alone, in other stacks: −0.05 V for a whole film of its oxide, with fixed charge taken out (Adachi et al., ECS Transactions 11(4), 157, 2007).", "limits": "There is no silicon channel, gate metal or fixed charge, and the layer was put at the interface by hand. The potentials have no explicit long-range electrostatics. PET-MAD's energies favour large dipoles more than r²SCAN's do, so it probably exaggerates differences between layers. The slab's free faces can set its gap. The melt's height is fixed by an assumed volume for each oxide, which the added thickness mostly repeats.", "note": "This is one small glass. Its step scatters from glass to glass by 0.6 to 1.2 V, depending on the layer, so only the mean of many is a prediction. A state's shares are as the DFT code divides it among the atoms, and another division would give other shares.", "zero_of_the_shifts": "The blank only adds HfO₂ to HfO₂, which should shift nothing, yet its vacuum step lies 0.26 ± 0.05 V from that of the stack with no layer, for an unknown cause. So the zero of these shifts is unsure by about that much, and those from the blank were mostly more negative than the measured ones. This layer's mean shift is negative from the blank and positive from the stack with no layer, so the calculation doesn't show which way it moves a threshold.", "threshold_shift_of_all_cells_V": {"mean": -0.052, "standard_error": 0.078, "cells": 125, "mean_from_the_stack_with_no_layer": 0.204}, "r2SCAN": {"vacuum_step_hafnia_less_silica_eV": -0.867, "slab_gap_eV": 1.621, "highest_filled_state_shares": {"Si": 0.0, "O": 0.95, "Hf": 0.05, "Mo": 0.0, "Sc": 0.0}, "lowest_empty_state_shares": {"Si": 0.01, "O": 0.37, "Hf": 0.02, "Mo": 0.59, "Sc": 0.01}, "threshold_shift_V": -0.734, "largest_force_left_eV_per_angstrom": 0.074, "dopants": {"Mo": {"effective_coordination_number": 4.23, "oxygen_bond_angstrom": 1.807, "share_of_its_oxygens_on_Si": 0.11, "share_of_its_oxygens_on_Hf": 0.56}, "Sc": {"effective_coordination_number": 4.77, "oxygen_bond_angstrom": 2.062, "share_of_its_oxygens_on_Si": 0.15, "share_of_its_oxygens_on_Hf": 0.78}}, "Si_O_Si_bridges": 46, "oxygens_on_one_Si": 4, "O_O_bonds": 0}, "structure_from_the_learned_potentials": {"cell_angstrom": [10.5, 10.5, 29.0], "elements": "Si Si Si Si O Si O O O O O O O O Si O Si O O O O Si Si O Si O Si Si O Si O Si O O Si O O Si Si O Si O O O Si O Si O O O O O O O O Si O O O Si O O O O O O Si O O O Si O O O O Hf Hf Hf O O Hf O Hf O Hf O O Hf O O Hf Hf O O Hf Hf O O Hf Hf O O O O Hf O O Hf O Hf O O Hf O O O O O O O Hf O O O O Hf Hf O O O O O Hf Hf O O O O O O O O Hf Hf Mo O O Sc Sc O Sc O O O O O O Sc O O O Mo Sc O O O Sc", "tags": "10110101010010101001100110010000001010010001110011011111001011010101111012222222211112211112212111111122111221212121221211121121221112221212222211111111111111111111111", "positions_angstrom": [[2.832, 1.371, 12.585], [0.029, 0.477, 6.169], [5.418, 1.112, 11.028], [1.307, 1.16, 9.8], [0.359, 4.674, 5.53], [9.526, 2.723, 10.897], [9.82, 3.483, 7.552], [9.205, 1.3, 11.611], [0.684, 6.24, 7.74], [1.256, 8.597, 15.522], [0.181, 1.954, 5.518], [3.672, 9.9, 7.821], [10.048, 7.597, 9.928], [10.15, 7.222, 5.541], [4.598, 3.818, 9.504], [7.643, 7.976, 5.619], [10.288, 6.213, 9.079], [6.54, 6.491, 7.417], [8.519, 3.264, 5.249], [5.067, 0.076, 9.848], [3.568, 8.239, 12.709], [5.299, 6.483, 8.429], [2.772, 0.63, 7.22], [5.717, 4.654, 17.257], [8.33, 10.495, 11.202], [7.267, 3.893, 7.471], [9.726, 9.904, 8.69], [2.094, 5.178, 10.817], [4.418, 3.445, 7.92], [9.18, 8.419, 6.046], [9.658, 9.838, 5.37], [4.358, 3.107, 6.35], [4.987, 6.878, 5.338], [2.139, 1.494, 8.448], [10.383, 5.141, 12.729], [1.559, 10.446, 6.378], [2.162, 0.137, 13.559], [0.732, 6.16, 6.11], [6.57, 6.749, 5.829], [5.163, 7.986, 9.074], [3.713, 6.039, 6.001], [9.44, 8.628, 7.665], [3.912, 6.239, 7.605], [5.349, 2.625, 10.356], [4.256, 9.333, 9.225], [2.797, 6.612, 10.764], [8.556, 4.02, 8.426], [9.779, 0.637, 7.614], [4.428, 1.109, 12.334], [9.726, 6.564, 12.301], [2.232, 6.563, 5.608], [0.354, 2.437, 10.029], [5.403, 5.255, 9.51], [8.984, 9.143, 11.912], [8.402, 3.196, 9.813], [10.064, 7.958, 11.532], [7.074, 5.351, 5.178], [8.817, 5.601, 8.749], [9.719, 3.842, 12.038], [9.993, 3.36, 5.941], [0.674, 5.222, 10.026], [2.188, 1.082, 11.138], [3.708, 4.437, 5.653], [0.539, 10.21, 9.606], [3.584, 1.677, 6.261], [1.528, 5.042, 12.382], [7.146, 3.866, 5.847], [3.14, 4.072, 10.26], [3.017, 9.061, 10.215], [8.417, 10.137, 9.621], [2.625, 8.09, 11.44], [5.812, 2.971, 5.616], [0.622, 5.289, 20.147], [0.729, 6.53, 23.769], [7.733, 6.529, 23.762], [4.232, 10.411, 22.291], [5.982, 2.575, 23.392], [7.732, 10.412, 22.293], [5.982, 4.046, 21.999], [9.484, 6.574, 21.806], [9.481, 2.575, 23.398], [4.345, 10.092, 20.224], [3.184, 2.652, 17.338], [0.617, 10.437, 20.19], [0.091, 1.883, 16.932], [5.983, 6.573, 21.806], [9.482, 4.046, 22.008], [3.925, 5.653, 16.814], [0.008, 0.365, 15.545], [4.367, 5.224, 20.21], [5.582, 10.302, 16.338], [7.732, 5.16, 22.289], [7.728, 3.723, 23.819], [0.238, 6.118, 17.564], [0.732, 5.162, 22.294], [9.449, 6.316, 19.389], [3.603, 3.908, 15.791], [7.46, 10.384, 20.151], [7.105, 7.204, 16.842], [2.518, 5.741, 19.669], [8.89, 3.108, 16.786], [5.876, 9.913, 18.258], [2.478, 1.326, 21.809], [2.481, 9.299, 22.008], [6.81, 2.887, 16.74], [2.236, 1.363, 16.032], [6.953, 8.975, 15.654], [0.73, 10.413, 22.295], [5.984, 1.323, 21.809], [5.785, 1.16, 19.626], [2.478, 6.577, 21.811], [8.26, 5.748, 17.728], [4.232, 5.161, 22.29], [8.683, 8.493, 17.479], [4.234, 6.528, 23.764], [3.94, 1.821, 19.101], [9.481, 9.297, 22.003], [4.233, 3.72, 23.817], [1.482, 1.914, 18.405], [5.983, 9.295, 22.002], [6.235, 8.54, 19.908], [9.41, 0.475, 17.941], [6.634, 2.763, 18.836], [0.731, 1.28, 23.769], [4.99, 1.735, 16.72], [9.392, 9.596, 19.419], [2.482, 2.574, 23.395], [5.134, 7.158, 16.126], [7.73, 8.971, 23.819], [0.729, 8.972, 23.82], [0.177, 8.031, 19.268], [2.47, 2.709, 13.346], [2.409, 0.358, 19.42], [2.48, 7.825, 23.396], [4.232, 8.97, 23.818], [0.732, 3.723, 23.822], [2.926, 7.005, 18.202], [7.732, 1.28, 23.768], [7.752, 6.094, 15.15], [4.231, 1.278, 23.764], [2.482, 4.047, 22.005], [9.481, 1.326, 21.812], [5.982, 7.823, 23.392], [9.481, 7.824, 23.392], [1.985, 10.211, 15.313], [7.328, 4.991, 12.461], [8.117, 7.976, 19.964], [1.24, 7.875, 17.532], [3.947, 7.547, 14.467], [2.146, 9.795, 17.777], [6.216, 4.947, 19.258], [5.074, 5.91, 13.736], [3.818, 9.637, 15.41], [5.988, 7.049, 18.644], [0.922, 3.596, 16.222], [2.917, 4.428, 18.232], [1.079, 8.37, 11.902], [9.755, 4.96, 16.306], [2.706, 6.228, 15.275], [6.834, 0.503, 11.59], [7.269, 0.959, 16.125], [6.651, 5.154, 13.988], [2.028, 4.239, 14.571], [6.585, 3.534, 14.776], [10.438, 5.011, 14.329], [7.888, 5.203, 20.212], [8.696, 10.019, 16.208]]}, "structure_after_r2SCAN": {"cell_angstrom": [10.5, 10.5, 29.0], "elements": "Si Si Si Si O Si O O O O O O O O Si O Si O O O O Si Si O Si O Si Si O Si O Si O O Si O O Si Si O Si O O O Si O Si O O O O O O O O Si O O O Si O O O O O O Si O O O Si O O O O Hf Hf Hf O O Hf O Hf O Hf O O Hf O O Hf Hf O O Hf Hf O O Hf Hf O O O O Hf O O Hf O Hf O O Hf O O O O O O O Hf O O O O Hf Hf O O O O O Hf Hf O O O O O O O O Hf Hf Mo O O Sc Sc O Sc O O O O O O Sc O O O Mo Sc O O O Sc", "tags": "10110101010010101001100110010000001010010001110011011111001011010101111012222222211112211112212111111122111221212121221211121121221112221212222211111111111111111111111", "positions_angstrom": [[2.892, 1.23, 12.539], [0.029, 0.477, 6.169], [5.487, 1.09, 10.977], [1.318, 1.122, 9.791], [0.359, 4.674, 5.53], [9.568, 2.713, 10.9], [9.82, 3.483, 7.552], [9.233, 1.293, 11.619], [0.684, 6.24, 7.74], [1.404, 8.339, 15.356], [0.181, 1.954, 5.518], [3.672, 9.9, 7.821], [10.077, 7.561, 9.936], [10.15, 7.222, 5.541], [4.638, 3.805, 9.491], [7.643, 7.976, 5.619], [10.297, 6.185, 9.079], [6.54, 6.491, 7.417], [8.519, 3.264, 5.249], [5.167, 0.075, 9.773], [3.649, 7.998, 12.62], [5.299, 6.483, 8.429], [2.772, 0.63, 7.22], [5.937, 4.28, 17.129], [8.38, 10.473, 11.218], [7.267, 3.893, 7.471], [9.726, 9.904, 8.69], [2.126, 5.156, 10.722], [4.418, 3.445, 7.92], [9.18, 8.419, 6.046], [9.658, 9.838, 5.37], [4.358, 3.107, 6.35], [4.987, 6.878, 5.338], [2.139, 1.494, 8.448], [10.533, 5.11, 12.708], [1.559, 10.446, 6.378], [2.356, -0.067, 13.48], [0.732, 6.16, 6.11], [6.57, 6.749, 5.829], [5.187, 7.986, 9.062], [3.713, 6.039, 6.001], [9.44, 8.628, 7.665], [3.912, 6.239, 7.605], [5.406, 2.61, 10.321], [4.302, 9.342, 9.208], [2.762, 6.614, 10.55], [8.556, 4.02, 8.426], [9.779, 0.637, 7.614], [4.486, 1.04, 12.259], [9.827, 6.527, 12.324], [2.232, 6.563, 5.608], [0.368, 2.393, 10.012], [5.428, 5.249, 9.499], [9.053, 9.119, 11.912], [8.439, 3.202, 9.825], [10.13, 7.924, 11.535], [7.074, 5.351, 5.178], [8.817, 5.601, 8.749], [9.854, 3.803, 12.047], [9.993, 3.36, 5.941], [0.671, 5.152, 9.992], [2.211, 1.003, 11.105], [3.708, 4.437, 5.653], [0.555, 10.173, 9.584], [3.584, 1.677, 6.261], [1.658, 5.04, 12.306], [7.146, 3.866, 5.847], [3.178, 4.039, 10.223], [3.102, 9.092, 10.245], [8.435, 10.128, 9.634], [2.676, 8.024, 11.37], [5.812, 2.971, 5.616], [0.814, 4.837, 19.957], [0.932, 6.039, 23.547], [7.936, 6.038, 23.54], [4.435, 9.92, 22.07], [6.184, 2.084, 23.17], [7.935, 9.921, 22.071], [6.184, 3.555, 21.777], [9.687, 6.083, 21.584], [9.684, 2.084, 23.177], [4.564, 9.664, 19.991], [3.451, 2.358, 17.172], [0.85, 10.016, 19.97], [0.322, 1.599, 16.813], [6.186, 6.082, 21.584], [9.685, 3.555, 21.786], [4.192, 5.391, 16.709], [0.258, 0.131, 15.399], [4.529, 4.815, 20.006], [5.844, 9.989, 16.121], [7.935, 4.669, 22.067], [7.931, 3.232, 23.597], [0.55, 5.736, 17.467], [0.935, 4.671, 22.073], [9.671, 5.926, 19.244], [3.833, 3.668, 15.643], [7.669, 9.957, 19.935], [7.362, 6.921, 16.658], [2.673, 5.393, 19.473], [9.116, 2.8, 16.652], [6.113, 9.533, 18.02], [2.681, 0.835, 21.587], [2.684, 8.808, 21.786], [7.05, 2.552, 16.581], [2.489, 1.088, 15.888], [7.224, 8.678, 15.462], [0.933, 9.922, 22.073], [6.186, 0.832, 21.587], [6.017, 0.761, 19.422], [2.681, 6.086, 21.589], [8.532, 5.482, 17.505], [4.435, 4.67, 22.068], [8.966, 8.21, 17.281], [4.436, 6.036, 23.543], [4.185, 1.457, 18.927], [9.684, 8.806, 21.781], [4.435, 3.229, 23.595], [1.738, 1.609, 18.268], [6.185, 8.804, 21.78], [6.411, 8.147, 19.674], [9.644, 0.166, 17.778], [6.865, 2.369, 18.668], [0.934, 0.789, 23.548], [5.233, 1.41, 16.541], [9.594, 9.216, 19.197], [2.684, 2.083, 23.173], [5.399, 6.858, 15.943], [7.933, 8.48, 23.598], [0.931, 8.481, 23.598], [0.39, 7.644, 19.098], [2.498, 2.56, 13.282], [2.614, 0.034, 19.228], [2.683, 7.334, 23.174], [4.435, 8.478, 23.597], [0.935, 3.232, 23.6], [3.17, 6.717, 18.086], [7.935, 0.789, 23.546], [7.89, 5.85, 14.929], [4.434, 0.787, 23.542], [2.685, 3.556, 21.784], [9.684, 0.835, 21.59], [6.185, 7.332, 23.17], [9.684, 7.333, 23.17], [2.213, 9.92, 15.225], [7.436, 4.712, 12.297], [8.302, 7.568, 19.716], [1.464, 7.522, 17.345], [4.165, 7.252, 14.321], [2.332, 9.491, 17.533], [6.381, 4.549, 19.127], [5.184, 5.576, 13.583], [4.034, 9.317, 15.252], [6.18, 6.644, 18.428], [1.137, 3.309, 16.08], [3.124, 4.117, 18.042], [1.149, 8.34, 11.87], [9.996, 4.647, 16.207], [2.912, 6.033, 15.247], [6.879, 0.469, 11.588], [7.516, 0.654, 15.922], [6.788, 4.857, 13.84], [2.217, 4.084, 14.507], [6.792, 3.239, 14.627], [10.654, 4.94, 14.296], [8.108, 4.758, 19.984], [8.968, 9.742, 16.02]]}, "run_times": ["melt and quench of 2 cells with the learned potential PET-MAD, 64 runs (167 atoms): 2,486 to 5,265 s each on 4 vCPUs (AMD EPYC, Intel Xeon).", "r²SCAN relaxation, 127 runs (167 atoms): 100 to 968 s each on 16 vCPUs (AMD EPYC, Intel Xeon).", "HSE06 single point, 4 runs (167 atoms): 435 to 449 s each on 16 vCPUs (AMD EPYC)."]}